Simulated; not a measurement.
{"formula": "CaSc3(BO3)4", "space_group": "R32", "property": "surface energy and work function", "of": {"face": "(0 1 -1 2)", "terminations": ["O, with CaBO (out of CaScB2O2) at 0.62 Å and O at 1.25 Å beneath it as cut", "O, with ScBO (out of CaScB2O2) at 0.50 Å, O at 1.01 Å and O at 1.75 Å beneath it as cut"]}, "method": {"name": "r²SCAN on a slab", "program": "dft", "known_error": "In our r²SCAN tests on four faces of Fe and Ni, work functions were 0.25 to 1.0 eV too low, and Fe's mean surface energy matched measurement; other magnets' are untested."}, "notes": ["The slab was started in the crystal's magnetic order, and no other was tried at the face.", "The surface stress is rough: in our test on one face of a metal, it went from 0.8 to 1.9 N/m with the mesh and the thickness.", "The cut isn't flat, but goes round some atoms.", "The cut breaks 9.8 Sc–O (2.05 to 2.13 Å) and 3.3 Ca–O (2.46 Å) bonds per nm², for the two new faces together.", "The slab's two sides differ, so its energy and stress are their means, and any pair of numbers is in the order of the terminations.", "The slab is bare and stoichiometric. A learned potential (PET-OMat) chose its cut and starting positions, from which r²SCAN relaxed it, with its middle held. A reconstruction may have been missed, and no other thickness was tried.", "The remaining notes are on the crystal's structure and ground state.", "Without a U, r²SCAN can turn an insulating oxide or halide with moments into a metal.", "r²SCAN can give a metal moments that are too large, or that the real one lacks, and can choose the wrong order."], "caution": "The crystal's structure or ground state is in some doubt; see the notes after the results.", "structure": {"cell": {"a": 9.787, "c": 7.964}, "sites": [["Ca", "3a", 0, 0, 0], ["Sc", "9d", 0.5478, 0, 0], ["B", "3b", 0, 0, 0.5], ["B", "9e", 0.4501, 0, 0.5], ["O", "9e", 0.5906, 0, 0.5], ["O", "9e", 0.86, 0, 0.5], ["O", "18f", 0.0199, 0.2119, 0.1825]], "relaxed_in": "r²SCAN", "starting_structure": "a calculated one from the Alexandria database", "slab": {"atoms": 60, "thickness_A": 10.8, "surface_cell": {"a": 6.24, "b": 9.79, "gamma": 90.0}}}, "values": {"mean_surface_energy_J_per_m2": 0.92, "work_function_eV": [6.18, 6.02], "mean_tensile_surface_stress_averaged_over_directions_N_per_m": 0.4, "outer_atoms_move_out_from_slab_middle_A": [{"O": 0.04}, {"O": 0.03}]}, "ground_state": {"method": "r²SCAN", "program": "dft", "energy_above_hull_meV_per_atom": 54, "magnetic_order": "ferromagnetic", "kind_of_order_is_decided_in_this_method": false}, "notes_on_the_results": {"notes": ["The slab has a gap of 0.14 eV, at whose middle the Fermi level is taken.", "Another cut of this face gives 0.96 J/m², as the mean of its two sides.", "The remaining notes are on the crystal's structure and ground state.", "The magnetic order is undecided, since the lowest states are too close to rank with confidence.", "The ground state's Fermi level lies about 0.2 eV below a gap of about 5.0 eV, with 1 hole between them for every 20 atoms. A functional without exact exchange, or a high symmetry, can spread out a carrier that the real crystal traps."]}, "run_times": {"this_property": ["The learned potential PET-OMat, first guess at the structure, which DFT may not use (20 atoms): 7 s on 4 vCPUs (AMD EPYC).", "The learned potential PET-OMat, screening and relaxations of candidate slabs, 4 runs: from 1.8 min (at most 96 atoms, 1 face) to 15 min (at most 200 atoms, 6 faces) on 16 vCPUs (AMD EPYC), summing to 26 min.", "r²SCAN relaxation in a fixed cell, 5 runs (spin-polarised, cell with vacuum): from 3.4 min (60 atoms, 30 k-points, 7 steps) to 19 min (80 atoms, 20 k-points, 10 steps) on 16 vCPUs (Intel Xeon), summing to 37 min.", "r²SCAN single point, 9 runs (spin-polarised): from 98 s (40 atoms, 81 k-points, cell with vacuum) to 13 min (80 atoms, 42 k-points, cell with vacuum) on 16 vCPUs, summing to 48 min.", "r²SCAN single point with band energies, 2 runs (bands at 17 k-points, spin-polarised, cell with vacuum): 6.2 min (60 atoms, 54 k-points) and 11 min (80 atoms, 42 k-points) on 16 vCPUs (Intel Xeon).", "Together these used 34 vCPU-hours.", "These runs were for 5 cuts of its faces together."]}}